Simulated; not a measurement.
{"formula": "Cr3Rh3Ir2", "space_group": "Immm", "property": "relaxed structure and formation energy", "method": {"name": "r²SCAN", "program": "dft", "known_error": "On magnetic metals in our tests, it missed measured formation enthalpies by 0.08 eV per atom and volumes by 2% on average. Its competing phases and elements may have used any of our builds. Put on one zero, their energies agreed within 0.13 meV per atom in nine of ten, but about one magnetic run in fifty ended in another state."}, "notes": ["A learned potential took the relaxation's first steps, and DFT finished it. No distortion of lower symmetry was looked for, except any that an order of spins or orbitals brings, so the crystal may be unstable against one.", "The values with spin–orbit coupling rest on a further run, with no atom moved and the spins started along c. All the others leave it out.", "The hull is built from a list of measured and predicted phases of these elements, in the same method. Most of those were relaxed by a learned potential and then loosely by DFT, which in a few left the potential's cell as it was.", "In our tests the cohesive energies of 22 transition metals missed by 0.4 eV per atom on average, and a compound carries its elements' errors in proportion.", "The states at the Fermi level are averaged over about 0.1 eV.", "A label such as Cr1 counts that element's sites, in the structure's order.", "The formation energy is relative to antiferromagnetic bcc Cr, fcc Rh and fcc Ir.", "Our list of phases has no other structure of this formula, so none was compared.", "r²SCAN puts the magnetic metals Cr, Fe and Co too low in energy beside many of their compounds, so one that has been made can seem unstable, most of all where that element is among its competing phases. In our tests, the formation energies of CoSb, Co₂P, Zr₂Co, HfCo₂, FeGe, FeSi and Cr₃Si lay about 0.1 to 0.2 eV per atom above measured ones, but those of Pt's alloys with Cr or Fe (CrPt₃, FePt, FePt₃ and Fe₃Pt) lay about as far below.", "r²SCAN can give a metal moments that are too large, or that the real one lacks, and can choose the wrong order.", "r²SCAN's large moments on Cr made several metals' volumes over 5% too large in our tests."], "values": {"formation_energy_eV_per_atom": -0.156, "energy_above_hull_meV_per_atom": 46, "cohesive_energy_eV_per_atom": 5.28, "band_gap_eV": 0.0, "states_at_fermi_level_per_eV_per_atom": 0.81, "unenhanced_sommerfeld_coefficient_mJ_per_K2_per_mol_of_atoms": 1.9, "density_g_per_cm3": 12.86, "volume_Å3_per_atom": 13.71, "magnetic_order": "ferrimagnetic", "kind_of_order_is_decided_in_this_method": true, "net_moment_μB_per_formula_unit": 1.95, "formation_energy_with_spin_orbit_eV_per_atom": -0.16, "band_gap_with_spin_orbit_eV": 0.0, "states_at_fermi_level_with_spin_orbit_per_eV_per_atom": 0.79, "dimensions_of_bonding": 3, "is_polar": false, "nearest_neighbours_Å": {"Cr–Ir": 2.64, "Cr–Rh": 2.68}, "neighbours": {"Cr1": "8 Rh at 2.68 Å and 4 Cr at 2.72 Å [cuboctahedron]", "Cr2": "4 Ir (2 at 2.64 and 2 at 2.70 Å), 6 Rh (4 at 2.68 and 2 at 2.70 Å) and 2 Cr at 2.72 Å [cuboctahedron]", "Rh1": "8 Cr (4 at 2.68 and 4 at 2.70 Å) and 4 Rh at 2.70 Å [cuboctahedron]", "Rh2": "6 Cr at 2.68 Å, 4 Ir (2 at 2.69 and 2 at 2.70 Å) and 2 Rh at 2.70 Å [cuboctahedron]", "Ir": "4 Cr (2 at 2.64 and 2 at 2.70 Å), 4 Ir at 2.68 Å and 4 Rh (2 at 2.69 and 2 at 2.70 Å) [cuboctahedron]"}, "lowest_mixture_of_other_formulas": [{"formula": "CrIr", "space_group": "Pmma", "share_of_atoms": 0.5, "formation_energy_eV_per_atom": -0.249, "structure_is_by_analogy": true}, {"formula": "CrRh3", "space_group": "Pm-3m", "share_of_atoms": 0.5, "formation_energy_eV_per_atom": -0.155, "structure_is_from": "the Materials Project"}], "energy_above_that_mixture_meV_per_atom": 46}, "structure": {"cell": {"a": 3.759, "b": 3.819, "c": 15.276}, "sites": [["Cr", "2a", 0, 0, 0], ["Cr", "4j", 0.5, 0, 0.3732], ["Rh", "2c", 0.5, 0.5, 0], ["Rh", "4j", 0.5, 0, 0.125], ["Ir", "4i", 0, 0, 0.2515]], "relaxed_in": "r²SCAN", "before_relaxation": {"source": "a calculated one from the Alexandria database", "space_group": "Immm", "cell": {"a": 3.757, "b": 3.827, "c": 15.225}, "sites": [["Cr", "2a", 0, 0, 0], ["Cr", "4j", 0.5, 0, 0.3722], ["Rh", "2c", 0.5, 0.5, 0], ["Rh", "4j", 0.5, 0, 0.1226], ["Ir", "4i", 0, 0, 0.2516]]}}, "run_times": {"relaxation_and_ground_state": ["The learned potential PET-OMat, first guess at the structure, which DFT may not use (8 atoms): 9 s on 4 vCPUs (AMD EPYC).", "r²SCAN single point, 2 runs (8 atoms, spin-polarised): 22 s (120 k-points) and 32 s (320 k-points, light settings) on 4 vCPUs (AMD EPYC).", "r²SCAN relaxation, 6 runs (spin-polarised): from 13 s (8 atoms, 800 k-points, 4 steps) to 26 s (16 atoms, 400 k-points, 3 steps) on 16 vCPUs, summing to 1.9 min.", "r²SCAN single point, 7 runs (8 atoms, light settings): from 8 s (320 k-points) to 42 s (320 k-points, spin-polarised) on 4 vCPUs, summing to 2.6 min.", "r²SCAN single point, 11 runs (spin-polarised): from 8 s (8 atoms, 800 k-points) to 61 s (16 atoms, 400 k-points) on 16 vCPUs, summing to 3.6 min.", "r²SCAN single point with band energies (8 atoms, 800 k-points, bands at 296 k-points, spin-polarised): 26 s on 16 vCPUs (AMD EPYC).", "r²SCAN single point with density of states (8 atoms, 243 k-points, 1,944-point k-mesh for the density of states, spin-polarised): 11 s on 16 vCPUs (AMD EPYC).", "r²SCAN+SOC single point with density of states (8 atoms, 243 k-points, 1,944-point k-mesh for the density of states): 31 s on 16 vCPUs (AMD EPYC).", "Together these used 2.0 vCPU-hours."]}}